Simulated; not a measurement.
{"property": "binding of a point defect to a dislocation", "host": "Si", "host_structure": "diamond-cubic", "dislocation": "30° Shockley partial", "burgers_vector": "1/6⟨112⟩, 2.22 Å long", "line": "⟨110⟩", "glide_plane": "{111}", "form": "glide set, with its core atoms paired along the line", "defect": "In in place of Si", "series": ["Substitutes for Si, and its vacancy, at the 30° Shockley partial in Si, by defect", "In in place of Si at the dislocations of Si, by dislocation", "Substitutional In at the 30° Shockley partial in diamond-cubic elements, by host"], "definition": "The defect's energy in the perfect crystal less that at its best place found at the core, each over the same cell without it, so that a positive value means attraction. The defect is defined by the atoms added and removed, and may take any shape. The main value has the Fermi level at the middle of each method's own gap, and on each side the charge that HSE06 makes stable there, among those found. The cores' own bands keep their filling.", "cell": "A periodic cell of 576 atoms, 15.4 Å long along the line, has two straight dislocations of opposite sign, joined by a ribbon of intrinsic stacking fault. Each lies 18 Å from the nearest other, and the cell was strained to cancel its mean stress, except along the line. One dislocation takes the defect.", "method": "Plane-wave PAW DFT in our DFT code, at 0 K, with no vibrations or spin–orbit coupling. Every run has a cutoff of 330 eV (the middle of its fade, and below the program's default for many elements) and Gaussian smearing of 0.01 eV. r²SCAN relaxed the structures, at its own lattice. The values in HSE06 and a dielectric-dependent r²SCAN hybrid (8.5% exact exchange, which is 1/ε∞ in r²SCAN) are single points on those. Each supercell's energy follows our DFT code's search for lower electronic states, magnetic ones included. The reference is a perfect supercell of 576 atoms with the same length along the line. Forces are under 0.02 eV/Å, at the k-point (¼, ¼, ¼). Charged cells have Kumagai and Oba's correction, with r²SCAN's static permittivity (a mean of 11.7), and the two cells are aligned by the potential at the atoms farthest from the cores. A charge counts only where our own test finds its carriers bound to the defect, and not spread through the cell or along a core. A carrier that only a hybrid's own relaxation would trap is missed.", "search": "At the core the learned potential PET-MAD made 79 relaxations, from unlike sites and from random leaps. At each charge of the main search another learned potential relaxed 59 starts. DFT relaxed 18 structures: the lowest of those and some sites picked for their strain or bonding, and at other charges its own lowest and some with a bond opened. The perfect crystal was searched likewise, with 3 in DFT.", "known_errors": "This kind of calculation missed its small check against measurements. In Si, r²SCAN binds neutral O 44% and neutral B 90% more strongly than measured, and neutral Au 53% more weakly, though measurements average over sites. A weaker check of sites, mostly against images of nitride alloys, passed with 9 of 10: in eight cases in GaN, AlN and diamond (four from one experiment) r²SCAN puts the solute on the observed side of the core, as its size alone would, and in GaN it picks the dislocation that gathers more Al, but not the one that gathers more Mg. Binding energies in other hosts, and the charge levels, are unchecked. In 15 repeats, a cell with 1.8 times the atoms changed r²SCAN's binding by 0.025 eV (3%) on average, and by up to 0.08 eV (20%) for a charged dopant in GaAs. In 5, a longer line changed it by 0.016 eV (1%) on average. In 29 random cases, two searches from different seeds, one twice as wide and neither with exchanges of atoms, gave main values within 0.05 eV in 25. For a vacancy and an interstitial in SiC they differed by 0.6 and 0.7 eV (19 and 66%). In 6 cases the energy at some charge differed by over 0.1 eV, so the other charges and the levels are less sure. On 67 bindings in 14 semiconductors, r²SCAN in VASP differed by 0.024 eV (2%) on average, and at most by 0.18 eV (43%), for Cu in InP. That leaves out five in which VASP ended in another spin state, and those in which it gave no value. In 58 tests of r²SCAN, PBEsol and RPBE on small cells, these settings gave forces within 0.5% of those at 600 eV with the default cores.", "charge": {"at_the_core": -1, "in_the_perfect_crystal": -1}, "binding_energy_eV": {"r²SCAN": 0.5, "HSE06": 0.52, "dielectric-dependent r²SCAN hybrid": 0.52}, "agreement": "All find attraction. They span 0.02 eV, or 4% of their mean size.", "by_charge": {"+3": {"r²SCAN at the core": "leaves holes in a band", "r²SCAN in the perfect crystal": "not calculated"}, "+1": {"r²SCAN at the core": "4 Si at 2.55–2.62 Å, 0.0 μB, but not stable while the clean core is neutral, so the core itself may hold these carriers", "r²SCAN in the perfect crystal": "leaves holes in a band"}, "0": {"r²SCAN at the core": "4 Si at 2.55–2.61 Å, 1.0 μB", "r²SCAN in the perfect crystal": "4 Si at 2.51–2.55 Å, 1.0 μB", "binding_eV": {"r²SCAN": 0.65, "HSE06": 0.74}}, "−1": {"r²SCAN at the core": "4 Si at 2.52–2.57 Å, 0.0 μB", "r²SCAN in the perfect crystal": "4 Si at 2.51–2.52 Å, 0.0 μB", "binding_eV": {"r²SCAN": 0.5, "HSE06": 0.52}}}, "charge_levels": {"about": "Transitions between the charges that count, in eV above the perfect crystal's valence edge, so with no shallow, hydrogen-like ones. HSE06 has only the charges that r²SCAN makes stable in or near its gap, at the core or in the crystal. The core's are given only within the window in which the clean core stays neutral, as judged by the clean array's bands and by opening a bond to trap two carriers.", "r²SCAN": {"crystal's_gap": 0.77, "in_the_perfect_crystal": {"0/−1": 0.07}, "window": [0.14, 0.73], "at_the_core": {"0/−1": 0.22}, "binding_eV_with_the_Fermi_level_at_the_window's_ends": [0.58, 0.5]}, "HSE06": {"crystal's_gap": 1.15, "in_the_perfect_crystal": {"0/−1": 0.13}, "window": [0.16, 1.11], "at_the_core": {"0/−1": 0.35}, "binding_eV_with_the_Fermi_level_at_the_window's_ends": [0.71, 0.52]}}, "by_place": {"about": "r²SCAN's binding at each unlike place that it relaxed, with the charge −1 there and in the perfect crystal.", "columns": ["x from the core's middle (Å)", "y", "the clean site's volume (% over the crystal's)", "nearest atoms", "binding (eV)"], "rows": [[-0.5, -3.2, 5.3, "4 Si at 2.52–2.57 Å", 0.5], [-0.5, -3.2, 3.7, "4 Si at 2.51–2.58 Å", 0.49], [1.9, -0.2, 8.2, "4 Si at 2.53–2.58 Å", 0.42], [-1.8, -0.2, 8.3, "4 Si at 2.53–2.57 Å", 0.38], [0.1, 0.8, 1.1, "4 Si at 2.50–2.67 Å", 0.22], [-9.5, -8.8, 0.1, "4 Si at 2.52 Å", 0.01, "between the dislocations"], [-1.1, 4.0, -5.0, "4 Si at 2.47–2.52 Å", -0.36]]}, "structures_in_r²SCAN": {"about": "Of the main states. Atoms are given in Å from the guest, with z along the line, and at the core y normal to {111}. The crystal's nearest neighbours are 2.36 Å apart. A Löwdin charge depends on its basis, and suits only a comparison of the two places.", "clean_core": {"period_ang": 7.7, "in_7.70_ang_of_line": {"rings_of_3_4_5_or_7_atoms": {"5": 3}, "atoms_without_their_four_usual_neighbours": {}}, "shortest_and_longest_bonds_ang": {"Si–Si": [2.31, 2.46]}, "least_and_greatest_bond_angle_deg": [90, 126]}, "at_the_core": {"ang_from_the_core's_middle": 3.3, "side": "away from the extra half-plane (stretched)", "clean_site's_Voronoi_volume_percent_over_the_crystal's": 5.3, "clean_site's_neighbours": {"Si": 4}, "electron's_potential_energy_at_the_clean_site_over_the_far_atoms'_eV": -0.22, "nearest_atoms": "4 Si at 2.52–2.57 Å", "ang_off_its_site": 0.07, "host_atoms_that_moved_over_0.3_bonds": 0, "Lowdin_charge_e": -0.05, "moment_added_to_the_cell_muB": 0.0, "charge_correction_eV": 0.06, "atoms": ["In 0.00 0.00 0.00", "Si -1.29 0.76 2.02", "Si -0.02 -2.56 0.12", "Si 2.41 0.75 0.49", "Si -1.29 0.79 -2.08", "Si 3.42 -0.10 -1.47", "Si -1.53 3.05 1.58", "Si -0.03 -0.02 -3.83", "Si 1.10 -3.29 -1.77", "Si -0.02 -0.02 3.91", "Si -3.47 -0.10 1.85", "Si -2.26 -3.28 0.02", "Si -3.47 -0.09 -2.06", "Si 1.10 -3.29 2.08", "Si 2.52 3.06 0.93", "Si 2.27 0.68 -3.40", "Si -1.41 3.09 -2.45", "Si 3.45 -0.13 2.38"]}, "in_the_perfect_crystal": {"nearest_atoms": "4 Si at 2.51–2.52 Å", "ang_off_its_site": 0.0, "host_atoms_that_moved_over_0.3_bonds": 0, "Lowdin_charge_e": -0.07, "moment_added_to_the_cell_muB": 0.0, "charge_correction_eV": 0.06, "atoms": ["In 0.00 0.00 0.00", "Si 1.19 -0.84 2.05", "Si 1.19 -0.84 -2.05", "Si -2.37 -0.84 0.00", "Si 0.00 2.52 0.00", "Si 0.02 -0.01 3.88", "Si 0.02 -0.01 -3.88", "Si -3.38 -0.01 1.93", "Si -2.26 -3.17 0.00", "Si -3.38 -0.01 -1.93", "Si -1.11 3.19 1.93", "Si 2.23 3.19 0.00", "Si -1.11 3.19 -1.93", "Si 1.13 -3.17 1.96", "Si 1.13 -3.17 -1.96", "Si 3.37 -0.01 1.96", "Si 3.37 -0.01 -1.96"]}}, "run_times": ["r²SCAN relaxation of the host alone in the dipole's cell, with a search for lower electronic states, in our DFT code (576 atoms): 293 s on 32 vCPUs (AMD EPYC).", "a search of a defect's sites and shapes, with the learned potential PET-MAD, 2 runs (576 atoms): 145 to 181 s each on 16 vCPUs (Intel Xeon).", "r²SCAN relaxation of the defect in the dipole's cell, with a search for lower electronic states, in our DFT code, 16 runs (576 atoms): 405 to 1,188 s each on 32 vCPUs (AMD EPYC, Intel Xeon).", "relaxations with a learned potential, and not DFT, 7 runs (576 atoms): 3 to 9 s each on one shared H100.", "r²SCAN relaxation of the defect in the dipole's cell, with a search for lower electronic states, in our DFT code, 2 runs (576 atoms): 36 to 42 s each on one H100.", "HSE06 single point of the defect in the dipole's cell, with a search for lower electronic states, in our DFT code, 3 runs (576 atoms): 45 to 82 s each on one H200.", "HSE06 single point of the host alone in the dipole's cell, with a search for lower electronic states, in our DFT code (576 atoms): 46 s on one H100.", "r²SCAN relaxation of carriers that the clean core traps, in the dipole's cell, with a search for lower electronic states, in our DFT code, 2 runs (576 atoms): 335 to 360 s each on 32 vCPUs (AMD EPYC).", "dielectric-dependent r²SCAN hybrid single point of the defect in the dipole's cell, with a search for lower electronic states, in our DFT code (576 atoms): 62 s on one H100.", "dielectric-dependent r²SCAN hybrid single point of the host alone in the dipole's cell, with a search for lower electronic states, in our DFT code (576 atoms): 57 s on one H200.", "r²SCAN relaxation of the host alone in the perfect supercell, with a search for lower electronic states, in our DFT code (576 atoms): 321 s on 32 vCPUs (AMD EPYC).", "r²SCAN relaxation of the defect in the perfect supercell, with a search for lower electronic states, in our DFT code, 3 runs (576 atoms): 489 to 1,860 s each on 32 vCPUs (AMD EPYC).", "HSE06 single point of the defect in the perfect supercell, with a search for lower electronic states, in our DFT code (576 atoms): 55 s on one H200.", "HSE06 single point of the host alone in the perfect supercell, with a search for lower electronic states, in our DFT code (576 atoms): 47 s on one H100.", "HSE06 single point of the defect in the perfect supercell, with a search for lower electronic states, in our DFT code (576 atoms): 46 s on one H100.", "dielectric-dependent r²SCAN hybrid single point of the defect in the perfect supercell, with a search for lower electronic states, in our DFT code (576 atoms): 61 s on one H200.", "dielectric-dependent r²SCAN hybrid single point of the host alone in the perfect supercell, with a search for lower electronic states, in our DFT code (576 atoms): 56 s on one H200."]}